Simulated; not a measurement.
{"formula": "Na3MnBr6", "space_group": "C2/c", "property": "relaxed structure and formation energy", "method": {"name": "r²SCAN+U+rVV10 (U = 1.7 eV on Mn)", "program": "dft", "known_error": "On oxides and halides with a U in our tests, it missed measured formation enthalpies by 0.03 eV per atom and volumes by 2% on average. Its competing phases and elements may have used any of our builds. Put on one zero, their energies agreed within 0.13 meV per atom in nine of ten, but about one magnetic run in fifty ended in another state."}, "notes": ["A learned potential took the relaxation's first steps, and DFT finished it. No distortion of lower symmetry was looked for, except any that an order of spins or orbitals brings, so the crystal may be unstable against one.", "The hull is built from a list of measured and predicted phases of these elements, in the same method. Most of those were relaxed by a learned potential and then loosely by DFT, which in a few left the potential's cell as it was.", "The energies of the metals with a U, and of O₂, F₂ and Cl₂, each have a shift that is fitted to measured formation enthalpies.", "A label such as Na1 counts that element's sites, in the structure's order.", "The formation energy is relative to bcc Na, Mn's fitted energy and solid Br₂.", "In our tests on five chlorides and bromides, the gap in r²SCAN with a U was up to 1.5 eV too narrow.", "r²SCAN+U+rVV10 can choose the wrong magnetic order, or give one to a crystal that really has none."], "caution": "Some of these results are doubtful; see the notes after them.", "structure": {"cell": {"a": 7.035, "b": 12.681, "c": 12.695, "beta": 92.48}, "sites": [["Na", "4e", 0, 0.0082, 0.25], ["Na", "8f", 0.0032, 0.3363, 0.961], ["Mn", "4e", 0, 0.3346, 0.25], ["Br", "8f", 0.1313, 0.1844, 0.1276], ["Br", "8f", 0.1582, 0.4759, 0.1287], ["Br", "8f", 0.2079, 0.1578, 0.6326]], "relaxed_in": "r²SCAN+U+rVV10 (U = 1.7 eV on Mn)", "before_relaxation": {"source": "a calculated one from the Open Quantum Materials Database", "space_group": "P-31c", "cell": {"a": 7.265, "c": 12.852}, "sites": [["Na", "2a", 0, 0, 0.25], ["Na", "4f", "1/3", "2/3", 0.5384], ["Mn", "2c", "1/3", "2/3", 0.25], ["Br", "12i", 0.0544, 0.3721, 0.1322]]}}, "values": {"formation_energy_eV_per_atom": -1.395, "energy_above_hull_meV_per_atom": 63, "band_gap_eV": 0.11, "gap_is_direct": false, "least_direct_gap_eV": 0.16, "density_g_per_cm3": 3.54, "volume_Å3_per_atom": 28.29, "magnetic_order": "ferromagnetic", "kind_of_order_is_decided_in_this_method": true, "net_moment_μB_per_formula_unit": 4.0, "dimensions_of_bonding": 3, "is_polar": false, "nearest_neighbours_Å": {"Mn–Br": 2.49, "Na–Br": 2.83}, "neighbours": {"Na1": "6 Br (2 at 2.83, 2 at 2.90 and 2 at 3.00 Å) [NaBr₆ octahedron, angles 75 to 97°]", "Na2": "6 Br at 2.85 to 3.08 Å [NaBr₆ octahedron, angles 73 to 107°]", "Mn": "6 Br (2 at 2.49, 2 at 2.64 and 2 at 2.65 Å) [MnBr₆ octahedron, angles 88 to 95°]", "Br1": "1 Mn at 2.65 Å and 3 Na (1 at 2.86, 1 at 2.90 and 1 at 2.97 Å)", "Br2": "1 Mn at 2.64 Å and 3 Na (1 at 2.83, 1 at 2.85 and 1 at 2.94 Å)", "Br3": "1 Mn at 2.49 Å and 3 Na (1 at 2.93, 1 at 3.00 and 1 at 3.08 Å)"}, "shortest_distances_of_other_pairs_Å": {"Na–Mn": 3.67}, "lowest_mixture_of_other_formulas": [{"formula": "NaBr", "space_group": "Fm-3m", "share_of_atoms": 0.6, "formation_energy_eV_per_atom": -1.8, "structure_is_from": "the Materials Project"}, {"formula": "MnBr2", "space_group": "P-3m1", "share_of_atoms": 0.3, "formation_energy_eV_per_atom": -1.259, "structure_is_from": "the Materials Project"}, {"formula": "Br2", "share_of_atoms": 0.1}], "energy_above_that_mixture_meV_per_atom": 63}, "notes_on_the_results": {"notes": ["The crystal's relaxation began in space group P-31c with 20 atoms in the primitive cell, and didn't keep that symmetry.", "Through its 6 Br, Na1 shares edges with 3 Mn, and corners with 12 Na (Na–Br–Na 114 to 142°). Through its 6 Br, Na2 shares a face with 1 Mn, edges with 3 Na, and corners with 6 Na (Na–Br–Na 114 to 142°) and 3 Mn. Through its 6 Br, Mn shares faces with 2 Na, edges with 3 Na, and corners with 6 Na.", "Another structure of this formula, one from OQMD in space group P-31c, lies 5 meV per atom above the crystal, which counts as a tie, and has nearly the same volume.", "Occupations of the d shells' natural orbitals, out of 1 for each spin, with U = 1.7 eV on Mn: Mn, majority 1.00 × 3, 0.99, 0.74 and minority 0.20, 0.15, 0.05, 0.04, 0.03.", "The electrons with a U may settle in several states, and this is the lowest that a search found in this cell.", "The band gap is indirect, from Γ to a point near k = (0.4, 0, −0.49). Both edges of the gap belong to the majority spin. The least direct gap within one spin lies at a point near k = (0.42, 0, 0.44). Here k is in the reciprocal axes of the conventional cell."]}, "run_times": {"relaxation_and_ground_state": ["The learned potential PET-OMat, first guess at the structure, which DFT may not use (20 atoms): 9 s on 4 vCPUs (Intel Xeon).", "r²SCAN+U+rVV10 single point, 45 runs (spin-polarised): from 6 s (20 atoms, 48 k-points, light settings) to 2.9 min (40 atoms, 96 k-points) on 16 vCPUs, summing to 22 min.", "r²SCAN+U+rVV10 search for the lowest filling of the orbitals, 3 runs (spin-polarised, light settings): from 55 s (40 atoms, 2 k-points) to 2.6 min (20 atoms, 2×2×2 k-mesh) on 4 vCPUs (AMD EPYC), summing to 4.5 min.", "r²SCAN+U+rVV10 relaxation, 3 runs (spin-polarised): from 21 s (20 atoms, 75 k-points, 5 steps) to 3.2 min (40 atoms, 96 k-points, 10 steps) on 16 vCPUs, summing to 4.1 min.", "r²SCAN+U+rVV10 single point with band energies, 3 runs (20 atoms, 75 k-points, spin-polarised): from 22 s (bands at 35 k-points) to 38 s (bands at 110 k-points) on 16 vCPUs (AMD EPYC), summing to 83 s.", "Together these used 7.6 vCPU-hours."]}}